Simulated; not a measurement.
{"formula": "Pd2AgGa8", "space_group": "C2/m", "property": "optical response and colour of a metal", "method": {"name": "r²SCAN", "program": "dft", "known_error": "In our tests on 21 metals, its reflectance near 633 nm missed the measured one by 4 percentage points in the median, but by 19 to 28 in copper, TiN and AuAl₂, and in an earlier test by 38 in VN."}, "notes": ["The spectrum is that of independent particles, without local fields or spin–orbit coupling. The free electrons' damping isn't calculated, but taken as 0.1 eV. The transitions between bands are smeared by 0.1 eV, and their lifetimes, which would smooth peaks and dips, are left out.", "A reflectance is a flat surface's at normal incidence, and the colour is that of its mirror reflection in daylight. They and ε are means over polarisations. The film is free-standing and has that mean ε, and the sunlight is AM1.5G. The sphere is far smaller than the wavelength, and a value for a range is a mean over photon energy.", "The lowest plasmon is taken as the first energy at which ε₁ rises through zero with an ε₂ under 2, or under 5 if that zero is sharp. The strongest peak of energy loss can lie far higher. Over 8 eV ε₁ often grazes zero, so the plasmon can be many eV wide, and another zero could have counted. Its energy hasn't been tested against measurement."], "structure": {"cell": {"a": 12.415, "b": 4.37, "c": 9.326, "beta": 129.56}, "sites": [["Pd", "4i", 0.0713, 0, 0.7784], ["Ag", "2a", 0, 0, 0], ["Ga", "4i", 0.1429, 0, 0.586], ["Ga", "4i", 0.2111, 0, 0.3722], ["Ga", "4i", 0.2801, 0, 0.1407], ["Ga", "4i", 0.474, 0, 0.8042]], "relaxed_in": "r²SCAN", "starting_structure": "a calculated one from the Alexandria database"}, "values": {"unscreened_plasma_energy_of_free_electrons_eV": 5.3, "least_unscreened_plasma_energy_over_polarisations_eV": 4.56, "polarisation_of_plasmon_and_onset": "in the direction in which the crystal conducts best", "lowest_plasmon_eV": 13.6, "interband_onset_eV": null, "reflectance_percent": {"450 nm": 73, "550 nm": 72, "633 nm": 73, "650 nm": 73}, "permittivity_at_633_nm": {"ε1": -18, "ε2": 31}, "interband_ε2": {"0.5 eV": 93, "0.75 eV": 82, "1 eV": 65, "1.25 eV": 52, "1.5 eV": 42, "2 eV": 30, "3 eV": 12, "5 eV": 5.3}, "plasmonic_quality_−ε1/ε2_at_633_nm": 0.58, "colour_CIELAB": {"L*": 88, "a*": 0, "b*": 0, "C*": 1}, "sunlight_absorbed_by_an_opaque_piece_percent": 26, "daylight_through_a_10_nm_film_percent": 14, "width_of_hyperbolic_range_eV": 0.0, "absorption_of_a_small_sphere_in_water_um2_per_um3": {"400 to 700 nm": 9.0, "700 to 1350 nm": 2.7}, "mean_interband_ε2_from_800_to_2500_nm": 65}, "ground_state": {"method": "r²SCAN", "program": "dft", "energy_above_hull_meV_per_atom": 84, "magnetic_order": "none"}, "notes_on_the_results": {"notes": ["The free electrons' plasma energy is 5.30 eV (6.1 along b, 5.2 at 25° from c and 4.6 at 15° from a). The plasmon is given for light polarised in the direction in which the crystal conducts best. With the transitions between bands, the lowest plasmon lies at 13.60 eV, where that polarisation's ε₁ rises through zero and ε₂, with the free electrons' part, is 0.60.", "For light polarised in the direction in which the crystal conducts best, the ε₂ of the transitions between bands is already over 1 at 0.3 eV, the lowest energy that is looked at, so no onset is given. A clear window, in which it stays under 1 just above the plasmon, is looked for only where the plasmon lies under 5 eV.", "At 633 nm, by axis, ε is −29 + 28i along b, −20 + 32i at 12° from c and −6.4 + 35i at 28° from a. Depending on the polarisation, the reflectance runs from 66 to 79%, a contrast of 14 points by the unrounded values.", "The absorption of a small sphere of it in water has no strong, clear peak between 0.5 and 5 eV, but rises to 97 μm² per μm³ by 5 eV. The sphere's plasmon needs ε₁ near −3.5 and a small ε₂.", "From 1.59 eV to 1.64 eV, ε₁ is negative for one polarisation and positive for another. But to count as hyperbolic it has to be larger in size than ε₂ in both, and no such range is 0.05 eV wide. Within that stretch it comes nearest at 1.60 eV, where ε is −34 + 39i along b and 0.06 + 38i at 23° from a."]}, "run_times": {"this_property": ["r²SCAN single point with independent-particle optics (11 atoms, 300 k-points, 149 bands, k·p interpolation between the k-points): 87 s on 16 vCPUs (Intel Xeon)."]}}